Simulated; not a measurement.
{"formula": "Ta3Ni4Si4", "space_group": "Immm", "property": "Bader charges", "method": {"name": "r²SCAN, with Bader's analysis of the density", "program": "our DFT code", "known_error": "In our tests on over 100 crystals, our DFT code's and VASP's mean charges of an element differed by 0.01 e in the median, and by about 0.3 e at most, in perchlorates, where our DFT code's match a calculation with all the electrons."}, "notes": ["Sites are numbered by element in the order of the structure's list, and are given only where an element's atoms differ by 0.05 e or more.", "A Bader charge is not an oxidation state: in a salt it's usually smaller, and in an alloy it also counts how the atoms share the space.", "Our own script averages the atoms' charges, and gives any maximum of the density on a bond between two like atoms of a non-metal or metalloid to those atoms.", "Electrons between the atoms, as in an electride, count as an atom's unless the density has a maximum there.", "The values leave out spin–orbit coupling."], "structure": {"cell": {"a": 3.717, "b": 6.277, "c": 12.247}, "sites": [["Ta", "2a", 0, 0, 0], ["Ta", "4j", 0.5, 0, 0.3796], ["Ni", "8l", 0, 0.3015, 0.3257], ["Si", "4h", 0, 0.1961, 0.5], ["Si", "4i", 0, 0, 0.2156]], "relaxed_in": "r²SCAN", "starting_structure": "a calculated one from the Alexandria database"}, "values": {"mean_charges_e": {"Ta": 1.27, "Ni": -0.62, "Si": -0.33}, "charges_of_unlike_sites_e": {"Ta1": 1.2, "Ta2": 1.31, "Si1": -0.65, "Si2": -0.01}, "mean_basin_volumes_Å3": {"Ta": 13.8, "Ni": 12.1, "Si": 13.4}}, "ground_state": {"method": "r²SCAN", "program": "our DFT code", "energy_above_hull_meV_per_atom": 73, "magnetic_order": "none"}, "run_times": {"this_property": ["Our DFT code, r²SCAN single point with Bader charges (11 atoms, 648 k-points): 37 s on 4 vCPUs (AMD EPYC)."]}}